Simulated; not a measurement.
{"material": "C49-TiSi₂ on AlGaN₂(000-1)", "family": "contacts to nitride semiconductors", "design": {"semiconductor": "AlGaN2", "face": "(000-1)", "contact": "C49-TiSi2"}, "name": "C49-TiSi₂ on AlGaN₂(000-1)", "semiconductor": "AlGaN2", "semiconductor_face": "(000-1)", "contact": "C49-TiSi2", "contact_structure": "C49", "contact_space_group": "Cmcm", "spin": "none, so any magnetic order is left out", "terminating_element": null, "segregated_element": null, "method": "Periodic cells of alternating semiconductor and contact, each with two interfaces and its own orientation of the contact, which takes the strain. The learned potential PET-MAD chose each cell's endings and arrangement. Our DFT code then relaxed all but the semiconductor's middle in r²SCAN (PAW, 480 eV). A barrier joins r²SCAN's Fermi level to the bulk's HSE06 band edges through the electrostatic potential in that middle, with spin–orbit coupling in the valence edge. It is the named face's, and the interface energy is the mean of that face's and the opposite one's. The interface energy is against the bulk semiconductor and the strained contact, whose strain energy is the learned potential's, at the chemical potentials given, which are in the middle of any range that is left free, and against the pure element for any added atoms. That with no reservoir has each cell at the potentials that favour it least, of those that the two crystals allow with the difference between the two mixed elements held as given. A relaxation has settled once its forces are under 0.12 eV/Å and the next step promises under 0.03 eV, or once they are under 0.35 eV/Å and two steps have gained under 0.03 eV.", "check_against_measurements": {"summary": "This method failed its comparison with measurements on such contacts. Against published electron barriers of 13 contacts on GaN and AlN, it was 1.16 eV off (root mean square), though studies of n-type and p-type layers differ by more than that among themselves. Within one study, the difference between two contacts was 1.00 eV off, which is worse than the 0.42 eV of predicting none. AlGaN₂, BN, most compounds and interface energies are unchecked. That comparison came before the search was made to favour stoichiometric faces, and a rerun of most of its cases was still worse than predicting none. The calculated gaps of GaN and AlN are 3.15 and 5.61 eV, against a measured 3.43 (Liu et al., MRS Proceedings) and 6.02 (Physical Review B 82, 075208, 2010). So these values are this method's, and aren't known to be a real contact's.", "properties": {}}, "notes": ["with one cell, the barrier is that of the arrangement found, and another search could give a different one", "across this face the ordered alloy is a stack of pure planes, and each face is tried with only three of its four endings, so which parent compound's layer the contact meets, and a surplus of up to a plane, needn't be a preference", "on this polar face the barrier is rough, as the potential's slope in the semiconductor's middle is followed in a straight line to the face", "every interface is clean and at 0 K; the search lets the outer 3 to 4 Å of each crystal mix, which for a reactive metal can take up most or all of the contact, as that may be only 11 Å thick", "the search is short and can miss the lowest arrangement, and the barriers have no image lowering or band bending", "the k-mesh is shifted to leave out the zone's centre, so states at a band's very edge aren't sampled; a negative barrier means that the Fermi level lies in the band, and its size is rough", "VASP supplied the band edges' small steps from the k-mesh to the true extrema, and the spin–orbit shift", "the two mixed elements' chemical potentials differ as the energies of formation of AlN and GaN do, or as nearly as the contact allows", "in choosing the cells, any more or less N than a stoichiometric face has was priced at whichever end of the semiconductor's range of chemical potentials favours it least", "AlGaN₂ is an ordered crystal, which stands for the alloy with equal parts", "the search could add or remove outer atoms, so the element that meets the contact needn't be the one that usually ends this face"], "caution": "Some of these results are doubtful; see the notes after them.", "electron_barrier_eV": 1.65, "hole_barrier_eV": 2.54, "hse06_band_gap_eV": 4.18, "interface_energy_J_per_m2": 0.76, "interface_energy_with_no_reservoir_J_per_m2": 1.51, "values_are": "means over the cells", "cells_without_a_result": 0, "barrier_standard_error_eV": 0.27, "barrier_standard_error_is": "from the 0.27 eV by which such a contact's cells usually scatter", "chemical_potentials_against_the_elements_eV": {"Al": -2.6, "Ga": -0.65, "N": -0.65, "Ti": -0.83, "Si": -0.41}, "cells": [{"contact_face": "(001)", "contact_strains_percent": [3.0, -6.9], "area_angstrom2": 68.5, "formula": "Al32Ga32N72Si51Ti27", "electron_barrier_eV": 1.65, "hole_barrier_eV": 2.54, "interface_energy_J_per_m2": 0.76, "rough_electron_barrier_at_the_opposite_face_eV": 1.31, "k_mesh": [4, 4, 1], "largest_force_eV_per_angstrom": 0.086, "relaxation_settled": true, "thickest_mixed_layer_angstrom": 0.0, "contact_atoms": 78, "contact_atoms_over_3.6_angstrom_from_the_semiconductors": 50, "structure_from_the_learned_potential": {"lattice_angstrom": [[6.291, 5.448, 0.0], [-6.291, 5.448, 0.0], [2.174, 1.816, 37.61]], "species": ["Ti", "Si", "Si", "Ti", "Si", "Ti", "Si", "Si", "Si", "Si", "Ti", "Ti", "Si", "N", "Si", "Ti", "Si", "Si", "Si", "N", "N", "N", "N", "N", "N", "N", "Ga", "Ga", "Ga", "Ga", "Ga", "Ga", "Ga", "N", "N", "Ga", "N", "N", "N", "N", "N", "N", "Al", "Al", "Al", "Al", "Al", "Al", "Al", "Al", "N", "N", "N", "N", "N", "N", "N", "N", "Ga", "Ga", "Ga", "Ga", "Ga", "Ga", "Ga", "Ga", "N", "N", "N", "N", "N", "N", "N", "N", "Al", "Al", "Al", "Al", "Al", "Al", "Al", "Al", "N", "N", "N", "N", "N", "N", "N", "N", "Ga", "Ga", "Ga", "Ga", "Ga", "Ga", "Ga", "Ga", "N", "N", "N", "N", "N", "N", "N", "N", "Al", "Al", "Al", "Al", "Al", "Al", "Al", "Al", "N", "N", "N", "N", "N", "N", "N", "N", "Ga", "Ga", "Ga", "Ga", "Ga", "Ga", "Ga", "Ga", "N", "N", "N", "N", "N", "N", "N", "N", "Al", "Al", "Al", "Al", "Al", "Al", "Al", "Al", "N", "N", "N", "N", "N", "N", "N", "N", "Si", "Ti", "Ti", "Si", "Si", "Ti", "Si", "Si", "Si", "Si", "Si", "Ti", "Ti", "Ti", "Si", "Si", "Si", "Si", "Ti", "Ti", "Ti", "Si", "Si", "Si", "Ti", "Ti", "Ti", "Si", "Si", "Si", "Si", "Si", "Si", "Si", "Si", "Si", "Ti", "Ti", "Ti", "Si", "Si", "Si", "Ti", "Ti", "Ti", "Si", "Si", "Si", "Si", "Si", "Si", "Si", "Si", "Si", "Ti", "Ti", "Ti", "Si", "Si", "Si"], "cartesian_positions_angstrom": [[2.497, 6.27, -13.045], [0.532, 4.446, -13.006], [-1.848, 6.27, -13.021], [2.514, 2.697, -12.982], [0.611, 8.2, -12.917], [-3.836, 4.561, -12.951], [0.469, 0.972, -12.823], [-1.87, 2.617, -12.758], [4.459, 4.563, -12.73], [0.542, 6.307, -11.483], [-1.388, 4.679, -11.101], [-1.377, 7.834, -11.108], [-3.499, 6.41, -11.045], [2.008, 5.875, -10.614], [1.993, 4.045, -10.748], [3.284, 7.414, -10.624], [0.115, 1.76, -10.586], [-4.873, 4.408, -10.562], [4.791, 4.804, -10.373], [0.368, 3.435, -10.001], [-2.057, 6.284, -9.975], [-0.113, 9.288, -9.884], [4.913, 6.476, -9.841], [-4.872, 6.178, -9.868], [-3.502, 3.592, -9.802], [3.474, 3.818, -9.794], [-1.658, 6.347, -8.052], [0.06, 3.612, -8.036], [-0.025, 9.08, -7.92], [3.2, 3.625, -7.893], [-3.17, 3.644, -7.898], [-4.714, 6.341, -7.897], [4.76, 6.397, -7.827], [-0.039, 5.441, -7.41], [-1.544, 2.78, -7.314], [1.569, 6.35, -7.696], [1.604, 2.727, -7.297], [3.166, 5.466, -7.272], [-1.552, 8.12, -7.284], [1.547, 8.171, -7.268], [-3.153, 5.439, -7.259], [0.003, 10.888, -7.237], [-3.146, 5.451, -5.365], [-1.564, 8.151, -5.378], [-1.561, 2.745, -5.383], [-0.028, 5.434, -5.405], [1.565, 8.182, -5.345], [0.007, -0.0, -5.345], [1.58, 2.726, -5.382], [3.161, 5.444, -5.343], [-4.715, 6.362, -4.815], [3.156, 3.628, -4.828], [-3.146, 3.628, -4.825], [-1.569, 6.343, -4.822], [-0.005, 9.076, -4.812], [4.72, 6.372, -4.825], [0.008, 3.638, -4.836], [1.558, 6.344, -4.86], [-4.718, 6.356, -2.846], [3.145, 3.632, -2.846], [-3.145, 3.632, -2.846], [-1.573, 6.356, -2.846], [0.0, 9.08, -2.846], [4.718, 6.356, -2.846], [0.0, 3.632, -2.846], [1.573, 6.356, -2.846], [-3.145, 5.448, -2.178], [-1.573, 8.172, -2.178], [-1.573, 2.724, -2.178], [0.0, 5.448, -2.178], [1.573, 8.172, -2.178], [0.0, 0.0, -2.178], [1.573, 2.724, -2.178], [3.145, 5.448, -2.178], [-3.145, 5.448, -0.286], [-1.573, 8.172, -0.286], [-1.573, 2.724, -0.286], [0.0, 5.448, -0.286], [1.573, 8.172, -0.286], [0.0, 0.0, -0.286], [1.573, 2.724, -0.286], [3.145, 5.448, -0.286], [-4.718, 6.356, 0.286], [3.145, 3.632, 0.286], [-3.145, 3.632, 0.286], [-1.573, 6.356, 0.286], [0.0, 9.08, 0.286], [4.718, 6.356, 0.286], [0.0, 3.632, 0.286], [1.573, 6.356, 0.286], [-4.718, 6.356, 2.252], [3.145, 3.632, 2.252], [-3.145, 3.632, 2.252], [-1.573, 6.356, 2.252], [0.0, 9.08, 2.252], [4.718, 6.356, 2.252], [0.0, 3.632, 2.252], [1.573, 6.356, 2.252], [-3.145, 5.448, 2.919], [-1.573, 8.172, 2.919], [-1.573, 2.724, 2.919], [0.0, 5.448, 2.919], [1.573, 8.172, 2.919], [0.0, 0.0, 2.919], [1.573, 2.724, 2.919], [3.145, 5.448, 2.919], [-3.138, 5.45, 4.803], [-1.57, 8.166, 4.803], [-1.575, 2.73, 4.798], [-0.006, 5.45, 4.812], [1.574, 8.175, 4.81], [0.002, -0.001, 4.806], [1.578, 2.721, 4.805], [3.143, 5.449, 4.799], [-4.708, 6.349, 5.39], [3.154, 3.631, 5.388], [-3.143, 3.64, 5.406], [-1.58, 6.359, 5.427], [-0.006, 9.077, 5.395], [4.714, 6.363, 5.376], [0.001, 3.625, 5.384], [1.57, 6.355, 5.385], [4.704, 6.38, 7.31], [3.183, 3.629, 7.331], [0.001, 3.617, 7.327], [-4.685, 6.334, 7.333], [1.554, 6.352, 7.331], [-0.021, 9.075, 7.346], [-3.145, 3.659, 7.362], [-1.593, 6.364, 7.404], [1.602, 2.714, 7.977], [-0.008, 0.024, 7.959], [-0.011, 5.42, 8.001], [3.144, 5.451, 7.991], [1.57, 8.178, 7.997], [-1.58, 2.732, 8.043], [-1.571, 8.184, 8.111], [-3.154, 5.443, 8.142], [1.643, 2.685, 9.809], [-0.006, 0.058, 9.791], [3.104, 5.475, 9.842], [1.538, 8.177, 9.851], [-0.071, 5.38, 9.865], [-1.558, 2.74, 9.919], [-1.513, 8.162, 10.052], [-3.097, 5.503, 10.094], [1.508, 6.344, 10.39], [4.68, 6.354, 10.457], [0.064, 3.538, 10.495], [0.064, 9.182, 10.501], [-1.5, 6.356, 10.578], [3.142, 3.685, 10.552], [-4.772, 6.368, 10.614], [-3.167, 3.574, 10.597], [4.971, 6.261, 12.246], [0.64, 2.602, 12.249], [0.849, 10.075, 12.2], [2.815, 4.201, 12.29], [2.899, 8.378, 12.32], [0.986, 6.36, 12.302], [0.232, 4.499, 13.921], [0.212, 8.185, 13.896], [2.705, 2.601, 14.01], [-3.531, 4.554, 14.032], [0.44, 0.856, 14.077], [-1.643, 6.333, 14.065], [4.668, 4.539, 14.097], [-1.592, 2.618, 14.11], [2.761, 6.306, 14.06], [-1.207, 4.504, 15.795], [5.118, 6.302, 15.843], [-1.196, 8.136, 15.793], [0.857, 9.92, 15.834], [0.828, 6.32, 15.801], [0.841, 2.706, 15.843], [2.732, 4.487, 15.76], [-3.548, 6.318, 15.82], [2.751, 8.135, 15.763], [4.629, 4.494, 17.585], [-1.656, 6.314, 17.586], [-1.658, 2.681, 17.588], [0.379, 4.512, 17.584], [0.4, 0.861, 17.603], [0.388, 8.123, 17.58], [-3.56, 4.495, 17.586], [2.721, 6.315, 17.569], [2.728, 2.686, 17.586], [-1.204, 4.494, 19.355], [5.098, 6.315, 19.361], [-1.188, 8.134, 19.351], [0.849, 9.942, 19.364], [0.841, 6.315, 19.361], [0.846, 2.682, 19.36], [2.744, 4.512, 19.35], [-3.543, 6.311, 19.354], [2.748, 8.129, 19.36], [4.631, 4.498, 21.114], [-1.654, 6.314, 21.111], [-1.661, 2.683, 21.127], [0.374, 4.485, 21.126], [0.396, 0.867, 21.131], [0.375, 8.14, 21.144], [-3.562, 4.517, 21.151], [2.735, 6.317, 21.132], [2.721, 2.678, 21.128], [-1.184, 4.516, 22.928], [5.13, 6.299, 22.905], [-1.274, 8.141, 22.879], [0.852, 9.983, 22.917], [0.83, 6.27, 22.86], [0.835, 2.68, 22.908], [2.746, 4.455, 22.919], [-3.543, 6.364, 22.921], [2.716, 8.142, 22.906]]}, "structure_relaxed_in_r2scan": {"lattice_angstrom": [[6.291, 5.448, 0.0], [-6.291, 5.448, 0.0], [2.156, 1.698, 37.631]], "species": ["Ti", "Si", "Si", "Ti", "Si", "Ti", "Si", "Si", "Si", "Si", "Ti", "Ti", "Si", "N", "Si", "Ti", "Si", "Si", "Si", "N", "N", "N", "N", "N", "N", "N", "Ga", "Ga", "Ga", "Ga", "Ga", "Ga", "Ga", "N", "N", "Ga", "N", "N", "N", "N", "N", "N", "Al", "Al", "Al", "Al", "Al", "Al", "Al", "Al", "N", "N", "N", "N", "N", "N", "N", "N", "Ga", "Ga", "Ga", "Ga", "Ga", "Ga", "Ga", "Ga", "N", "N", "N", "N", "N", "N", "N", "N", "Al", "Al", "Al", "Al", "Al", "Al", "Al", "Al", "N", "N", "N", "N", "N", "N", "N", "N", "Ga", "Ga", "Ga", "Ga", "Ga", "Ga", "Ga", "Ga", "N", "N", "N", "N", "N", "N", "N", "N", "Al", "Al", "Al", "Al", "Al", "Al", "Al", "Al", "N", "N", "N", "N", "N", "N", "N", "N", "Ga", "Ga", "Ga", "Ga", "Ga", "Ga", "Ga", "Ga", "N", "N", "N", "N", "N", "N", "N", "N", "Al", "Al", "Al", "Al", "Al", "Al", "Al", "Al", "N", "N", "N", "N", "N", "N", "N", "N", "Si", "Ti", "Ti", "Si", "Si", "Ti", "Si", "Si", "Si", "Si", "Si", "Ti", "Ti", "Ti", "Si", "Si", "Si", "Si", "Ti", "Ti", "Ti", "Si", "Si", "Si", "Ti", "Ti", "Ti", "Si", "Si", "Si", "Si", "Si", "Si", "Si", "Si", "Si", "Ti", "Ti", "Ti", "Si", "Si", "Si", "Ti", "Ti", "Ti", "Si", "Si", "Si", "Si", "Si", "Si", "Si", "Si", "Si", "Ti", "Ti", "Ti", "Si", "Si", "Si"], "cartesian_positions_angstrom": [[2.55, 6.466, -13.153], [0.664, 4.64, -12.927], [-1.794, 6.405, -13.0], [2.538, 2.826, -12.921], [0.664, 8.323, -12.9], [-3.811, 4.685, -12.943], [0.482, 1.041, -12.801], [-1.834, 2.764, -12.747], [4.449, 4.688, -12.708], [0.761, 6.448, -11.321], [-1.303, 4.788, -11.106], [-1.289, 7.888, -11.067], [-3.487, 6.499, -11.012], [1.796, 5.95, -9.926], [1.927, 4.18, -10.602], [3.178, 7.388, -10.651], [0.08, 1.82, -10.582], [-4.828, 4.472, -10.564], [4.796, 4.851, -10.387], [0.339, 3.463, -9.94], [-2.022, 6.345, -9.974], [-0.092, 9.346, -9.88], [4.893, 6.509, -9.839], [-4.872, 6.233, -9.846], [-3.509, 3.596, -9.798], [3.492, 3.862, -9.788], [-1.652, 6.339, -8.033], [0.036, 3.619, -7.991], [-0.001, 9.073, -7.928], [3.212, 3.646, -7.887], [-3.19, 3.617, -7.911], [-4.721, 6.35, -7.903], [4.733, 6.384, -7.845], [-0.046, 5.44, -7.361], [-1.562, 2.762, -7.288], [1.57, 6.299, -7.993], [1.612, 2.731, -7.28], [3.155, 5.467, -7.237], [-1.546, 8.126, -7.274], [1.538, 8.112, -7.28], [-3.169, 5.429, -7.257], [0.0, 10.891, -7.23], [-3.15, 5.441, -5.374], [-1.564, 8.151, -5.382], [-1.568, 2.738, -5.384], [-0.014, 5.444, -5.429], [1.56, 8.147, -5.386], [0.001, -0.006, -5.353], [1.582, 2.726, -5.382], [3.143, 5.452, -5.36], [-4.717, 6.359, -4.799], [3.156, 3.628, -4.806], [-3.155, 3.62, -4.812], [-1.574, 6.341, -4.807], [-0.001, 9.071, -4.801], [4.719, 6.366, -4.801], [0.006, 3.636, -4.819], [1.556, 6.339, -4.808], [-4.718, 6.356, -2.846], [3.145, 3.632, -2.846], [-3.145, 3.632, -2.846], [-1.573, 6.356, -2.846], [0.0, 9.08, -2.846], [4.718, 6.356, -2.846], [0.0, 3.632, -2.846], [1.573, 6.356, -2.846], [-3.145, 5.448, -2.178], [-1.573, 8.172, -2.178], [-1.573, 2.724, -2.178], [0.0, 5.448, -2.178], [1.573, 8.172, -2.178], [0.0, 0.0, -2.178], [1.573, 2.724, -2.178], [3.145, 5.448, -2.178], [-3.145, 5.448, -0.286], [-1.573, 8.172, -0.286], [-1.573, 2.724, -0.286], [0.0, 5.448, -0.286], [1.573, 8.172, -0.286], [0.0, 0.0, -0.286], [1.573, 2.724, -0.286], [3.145, 5.448, -0.286], [-4.718, 6.356, 0.286], [3.145, 3.632, 0.286], [-3.145, 3.632, 0.286], [-1.573, 6.356, 0.286], [0.0, 9.08, 0.286], [4.718, 6.356, 0.286], [0.0, 3.632, 0.286], [1.573, 6.356, 0.286], [-4.718, 6.356, 2.252], [3.145, 3.632, 2.252], [-3.145, 3.632, 2.252], [-1.573, 6.356, 2.252], [0.0, 9.08, 2.252], [4.718, 6.356, 2.252], [0.0, 3.632, 2.252], [1.573, 6.356, 2.252], [-3.145, 5.448, 2.919], [-1.573, 8.172, 2.919], [-1.573, 2.724, 2.919], [0.0, 5.448, 2.919], [1.573, 8.172, 2.919], [0.0, 0.0, 2.919], [1.573, 2.724, 2.919], [3.145, 5.448, 2.919], [-3.14, 5.446, 4.814], [-1.574, 8.162, 4.814], [-1.575, 2.726, 4.807], [-0.009, 5.444, 4.824], [1.572, 8.17, 4.818], [-0.001, -0.004, 4.816], [1.577, 2.717, 4.815], [3.139, 5.444, 4.811], [-4.711, 6.346, 5.382], [3.15, 3.627, 5.385], [-3.142, 3.634, 5.393], [-1.582, 6.355, 5.413], [-0.007, 9.073, 5.381], [4.712, 6.36, 5.366], [0.001, 3.618, 5.381], [1.567, 6.351, 5.377], [4.698, 6.373, 7.314], [3.176, 3.618, 7.348], [0.003, 3.603, 7.342], [-4.689, 6.329, 7.343], [1.548, 6.344, 7.339], [-0.021, 9.066, 7.346], [-3.144, 3.645, 7.363], [-1.596, 6.355, 7.41], [1.6, 2.701, 7.985], [-0.016, 0.014, 7.932], [-0.016, 5.409, 7.975], [3.141, 5.447, 7.969], [1.57, 8.171, 7.972], [-1.58, 2.72, 8.032], [-1.568, 8.175, 8.082], [-3.157, 5.428, 8.108], [1.631, 2.66, 9.854], [-0.016, 0.021, 9.783], [3.085, 5.476, 9.838], [1.522, 8.161, 9.851], [-0.076, 5.381, 9.868], [-1.548, 2.734, 9.934], [-1.507, 8.163, 10.06], [-3.115, 5.477, 10.081], [1.488, 6.34, 10.34], [4.694, 6.343, 10.442], [0.06, 3.547, 10.471], [0.068, 9.173, 10.467], [-1.529, 6.345, 10.528], [3.153, 3.685, 10.514], [-4.785, 6.312, 10.564], [-3.175, 3.549, 10.577], [4.831, 6.25, 12.244], [0.605, 2.817, 12.339], [0.933, 10.128, 12.183], [2.853, 4.252, 12.256], [2.899, 8.315, 12.298], [1.037, 6.333, 12.313], [0.253, 4.574, 13.984], [0.226, 8.195, 13.854], [2.722, 2.656, 13.967], [-3.498, 4.551, 13.988], [0.398, 0.91, 13.974], [-1.658, 6.356, 13.984], [4.664, 4.563, 14.086], [-1.612, 2.627, 14.095], [2.773, 6.307, 14.067], [-1.216, 4.533, 15.789], [5.129, 6.322, 15.829], [-1.168, 8.161, 15.759], [0.871, 9.968, 15.777], [0.844, 6.356, 15.796], [0.847, 2.734, 15.814], [2.734, 4.506, 15.762], [-3.537, 6.352, 15.772], [2.745, 8.159, 15.761], [4.639, 4.516, 17.586], [-1.649, 6.352, 17.562], [-1.654, 2.706, 17.592], [0.382, 4.533, 17.576], [0.403, 0.895, 17.586], [0.394, 8.163, 17.568], [-3.542, 4.521, 17.577], [2.751, 6.333, 17.586], [2.744, 2.716, 17.578], [-1.178, 4.526, 19.365], [5.112, 6.336, 19.371], [-1.17, 8.164, 19.357], [0.858, 9.972, 19.37], [0.852, 6.344, 19.366], [0.855, 2.713, 19.38], [2.751, 4.524, 19.377], [-3.536, 6.346, 19.36], [2.751, 8.149, 19.376], [4.642, 4.514, 21.145], [-1.651, 6.356, 21.128], [-1.651, 2.707, 21.159], [0.408, 4.528, 21.144], [0.407, 0.884, 21.152], [0.388, 8.154, 21.157], [-3.538, 4.542, 21.158], [2.753, 6.337, 21.163], [2.735, 2.714, 21.17], [-1.132, 4.58, 22.926], [5.153, 6.288, 22.932], [-1.23, 8.156, 22.918], [0.863, 9.994, 22.951], [0.865, 6.314, 22.924], [0.853, 2.703, 22.926], [2.748, 4.485, 23.038], [-3.549, 6.359, 22.987], [2.721, 8.168, 22.944]]}}], "notes_on_the_results": {"notes": ["in cell 1 the two interfaces together hold much more N than the semiconductor's formula gives, as the search could add and remove atoms; a real contact with less N to draw on could have another barrier", "the search could add or remove atoms at the chemical potentials given, as if from a reservoir, and the interface energy includes what that gained; had the two crystals been their only source, with pure elements left over or the alloy's proportions shifted, the same cells would give 1.51 J/m², or less if those elements reacted in turn"]}, "run_times": ["structure search with the learned potential PET-MAD (214 atoms): 824 s on 16 vCPUs (AMD EPYC).", "r²SCAN relaxation in our DFT code (214 atoms): 399 s on 16 vCPUs (Intel Xeon).", "r²SCAN single point in our DFT code (214 atoms): 2,885 s on 16 vCPUs (Intel Xeon)."]}